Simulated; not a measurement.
{"formula": "Tl2CdSnSe4", "space_group": "I-42m", "property": "the gap in a hybrid made for molecules, with unscreened exchange at long range", "method": {"name": "a long-range corrected hybrid, starting from the crystal as relaxed in r²SCAN+rVV10", "program": "dft", "settings": {"hybrid": "LC-wPBE"}, "run_in": "LC-ωPBE", "as_run": ["The DFT code calculated the crystal as relaxed in r²SCAN+rVV10, with no atom moved, in LC-ωPBE, which has no exact exchange at short range and 100% at long range, on PBE."], "in_general": "CAM-B3LYP (Yanai et al., 2004) and LC-ωPBE (Vydrov and Scuseria, 2006) lack a crystal's screening. Spin–orbit coupling and zero-point motion are left out. Allowing for those, in our tests CAM-B3LYP's gaps were 1 to 3 eV too wide in semiconductors and main-group oxides, and LC-ωPBE's 4 to 5, reaching 5 and 7 with partly filled d shells. CAM-B3LYP was within about 1 eV in alkali halides and alkaline-earth fluorides. The DFT code gives the levels and the moments. Our own scripts find the band edges, taking levels between the k-mesh's points from a like hybrid of shorter range.", "caveats": ["Spin–orbit coupling, which is left out, may narrow this gap. In our tests on 202 insulators with thallium, pooled over methods from PBE and r²SCAN to hybrids and G₀W₀, it took 0.15 eV off the gap in the median, and up to 1.0."]}, "notes": ["The DFT code calculated the crystal as relaxed in r²SCAN+rVV10, with no atom moved, in LC-ωPBE, which has no exact exchange at short range and 100% at long range, on PBE."], "values": {"band_gap_by_LC-ωPBE_in_eV": 5.06}, "structure": {"cell": {"a": 8.045, "c": 6.885}, "sites": [["Tl", "4c", 0, 0.5, 0], ["Cd", "2a", 0, 0, 0], ["Sn", "2b", 0, 0, 0.5], ["Se", "8i", 0.1739, 0.1739, 0.2655]], "relaxed_in": "r²SCAN+rVV10", "starting_structure": "a calculated one, made by putting other elements into a structure from the Materials Project or the Crystallography Open Database and relaxing it with the learned potential PET-OMat"}, "notes_on_the_results": {"notes": ["Band gap (LC-ωPBE): 5.06 eV, direct, at the zone-boundary point k = (1, 0, 0). Spin–orbit coupling, which is left out, may narrow this gap. In our tests on 202 insulators with thallium, pooled over methods from PBE and r²SCAN to hybrids and G₀W₀, it took 0.15 eV off the gap in the median, and up to 1.0. r²SCAN+rVV10's own gap is 0.92 eV, and direct. Here k is in the reciprocal axes of the conventional cell."]}, "run_times": {"this_calculation": ["LC-ωPBE single point (8 atoms, 4×4×4 k-mesh): 35 s on 16 vCPUs (AMD EPYC).", "The DFT code, double-range-separated hybrid single point with band energies (8 atoms, 4×4×4 k-mesh, bands at 2 k-points): 79 s on 16 vCPUs (AMD EPYC).", "Together these used 30 vCPU-minutes."]}}